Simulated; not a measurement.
{"material": "P4/nmm ZrSiS(001) on Immm Nb₃B₄(001)", "family": "joints between two conductors", "design": {"substrate": "Nb3B4", "film": "ZrSiS", "fit": 1}, "method": "One abrupt interface between two stoichiometric slabs in vacuum, at 0 K, with the film strained to the substrate. Indices are on the axes of each space group's standard setting. Each crystal was relaxed beforehand in r²SCAN+rVV10 in VASP. The learned potential PET-MAD ranked its faces and endings, and with D3 chose the arrangement, and but for magnetic metals and some other magnets set the film's thinning and inner displacements and each slab's far face, which DFT holds as they are. r²SCAN+rVV10 in our DFT code (PAW, 480 eV, dipole correction) relaxed up to 6 Å on each side of the interface, and the same atoms of each slab alone, for up to three pairs of endings. The values are those of the pair with the highest work of separation less the cost of its two cuts, which is the potential's less what the bare slabs gain in DFT.", "check_against_measurements": {"summary": "The works were compared with published values for 30 pairs. The 6 pairs of solid elements, whose values rest on estimated surface energies, were 0.27 J/m² off (root mean square), but the 24 of a metal on a carbide, nitride or boride, mostly measured as liquid drops and then raised by 28% (the median by which the solid metals' calculated surface energies exceed their liquids' measured surface tensions), were 1.3 J/m² too high on average, and their differences hardly beat predicting none (1.15 against 1.26 J/m²). The work functions of 41 faces, nearly all of elements, were 0.31 eV off, and 0.11 eV too low on average. Works between other compounds, and the distance, are unchecked. About a fifth of the library was added after this comparison: most of its magnets, ordered alloys and semimetals, every crystal of over 24 atoms, and those with Pr, Nd or a noble gas.", "properties": {"work of separation": {"bar": "missed, with an error in a change of 1.18 J/m², against a bar of 0.45 and 1.44 for predicting no change", "least_change_taken_as_resolved": "1.45 J/m²"}, "contact potential": {"bar": "missed, with an error in a change of 0.41 eV, against a bar of 0.30 and 0.82 for predicting no change", "least_change_taken_as_resolved": "0.45 eV"}}}, "warnings": ["Nothing tests how far the two crystals would react in time, or whether this interface could be grown. Other faces, endings or oxygen contents can give very different values."], "caution": "Some of these results are doubtful; see the notes after them.", "substrate": {"formula": "Nb3B4", "space_group": "Immm", "lattice_lengths_A": [3.141, 3.298, 14.069], "face": "(001)", "cells_in_the_ending": 1, "outer_planes_before_relaxing": "Nb, B at 0.7 Å, B at 1.7 Å, Nb at 2.6 Å", "on_the_relaxed_bare_face": "each element's outermost atom lies at a depth of 0.0 Å for Nb and 0.7 Å for B", "bare_work_function_eV": 4.07}, "film": {"formula": "ZrSiS", "space_group": "P4/nmm", "lattice_lengths_A": [3.544, 3.544, 8.116], "face": "(001)", "cells_in_the_ending": 1, "outer_planes_before_relaxing": "S, Zr at 0.9 Å", "on_the_relaxed_bare_face": "each element's outermost atom lies at a depth of 0.0 Å for S, 0.9 Å for Zr and 3.1 Å for Si", "note": "The lattice lengths are the unstrained crystal's, and the bare levels the strained film's.", "bare_work_function_eV": 4.81}, "fit": "4 cells of ZrSiS(001) on 5 of Nb₃B₄(001), with [010] along [2-10], in 51.8 Å² and 118 atoms; the film is strained by +4.1% and −0.9% in the plane and −0.9% along its normal", "values": {"work_of_separation_J_per_m2": 2.38, "shortest_distance_across_A": 2.38, "contact_potential_eV": 0.74}, "standard_errors": {}, "definitions": {"work_of_separation_J_per_m2": "The energy to part the interface into two relaxed slabs, with the film still strained.", "shortest_distance_across_A": "The shortest distance between an atom of the substrate and one of the film.", "contact_potential_eV": "The film's work function less the substrate's, on the bare faces that join."}, "search": ["the learned potential PET-MAD, with D3's dispersion, relaxed 32 placings, and has a work of separation of 2.56 J/m² for this one", "Nb₃B₄ ends, before relaxing and in one cell of its face, in Nb, B at 0.7 Å, B at 1.7 Å, Nb at 2.6 Å", "ZrSiS ends, before relaxing and in one cell of its face, in S, Zr at 0.9 Å"], "other_endings": [], "bonding": "shortest distance across 2.38 Å (S–Nb, the film's atom first); contacts within 1.17 times their covalent radii and 0.7 Å of both atoms' shortest: S–Nb 17.4 per nm² at 2.38–2.97 Å, Zr–Nb 7.7 per nm² at 3.30–3.31 Å", "structure": {"cell_A": [[-6.282, 3.298, 0.0], [-3.141, -6.596, 0.0], [0.0, 0.0, 43.2]], "symbols": "Nb B B Nb B B Nb Nb B B Nb B B Nb Nb B B Nb B B Nb Nb B B Nb B B Nb Nb B B Nb B B Nb Nb B B Nb B B Nb Nb B B Nb B B Nb Nb B B Nb B B Nb Nb B B Nb B B Nb Nb B B Nb B B Nb S Zr Si Si Zr S S Zr Si Si Zr S S Zr Si Si Zr S S Zr Si Si Zr S S Zr Si Si Zr S S Zr Si Si Zr S S Zr Si Si Zr S S Zr Si Si Zr S", "substrate_atoms": 70, "positions_from_the_learned_potential_A": [[-6.28, -1.65, 7.4], [-4.71, -0.0, 8.1], [-6.28, -0.0, 9.04], [-4.71, -1.65, 9.94], [-3.14, -0.0, 10.84], [-4.71, -3.3, 11.8], [-3.14, -1.65, 12.53], [-4.71, -0.0, 14.36], [-6.28, -1.65, 15.09], [-4.71, -1.65, 16.05], [-6.28, -3.29, 16.95], [-4.71, -1.65, 17.87], [-3.12, -1.66, 18.76], [-4.79, -3.29, 19.58], [-6.28, 1.65, 7.4], [-7.85, -3.3, 8.1], [-0.0, -0.0, 9.04], [-4.71, 1.65, 9.94], [-6.28, -3.3, 10.84], [-4.71, 0.0, 11.8], [-3.14, 1.65, 12.53], [-7.85, -3.3, 14.36], [-6.28, 1.65, 15.09], [-4.72, 1.65, 16.04], [-6.28, -0.0, 16.96], [-4.72, 1.64, 17.84], [-6.28, -4.94, 18.65], [-4.62, -0.01, 19.58], [-3.14, -1.65, 7.4], [-1.57, -0.0, 8.1], [-3.14, -0.0, 9.04], [-1.57, -1.65, 9.94], [-0.0, -0.0, 10.84], [-1.57, -3.3, 11.8], [-6.28, 1.65, 12.53], [-1.57, -0.0, 14.36], [-3.14, -1.65, 15.09], [-1.57, -1.65, 16.04], [-3.15, -3.29, 16.96], [-1.57, -1.64, 17.87], [-6.28, 1.63, 18.75], [-7.85, 0.0, 19.54], [-3.14, 1.65, 7.4], [-4.71, -3.3, 8.1], [-6.28, -3.3, 9.04], [-4.71, -4.95, 9.94], [-3.14, -3.3, 10.84], [-1.57, 0.0, 11.8], [-3.14, -4.95, 12.53], [-4.71, -3.3, 14.36], [-3.14, 1.65, 15.09], [-4.71, -4.95, 16.04], [-3.14, -0.01, 16.95], [-4.71, -4.94, 17.84], [-3.14, -4.92, 18.75], [-1.55, 0.05, 19.57], [-3.14, -4.95, 7.4], [-7.85, -0.0, 8.1], [-3.14, -3.3, 9.04], [-7.86, -1.65, 9.94], [-6.28, -0.0, 10.84], [-7.85, -3.3, 11.8], [-6.28, -1.65, 12.53], [-7.85, -0.0, 14.36], [-3.14, -4.95, 15.09], [-7.85, -1.65, 16.04], [-9.42, -3.3, 16.96], [-7.86, -1.66, 17.87], [-6.3, -1.64, 18.76], [-7.87, -3.35, 19.56], [-7.07, -2.5, 35.8], [-6.28, 3.28, 34.88], [-4.71, 2.45, 32.72], [-8.63, -1.67, 32.73], [-7.07, -2.5, 30.58], [-6.28, 3.27, 29.71], [-7.07, -2.5, 27.75], [-6.28, 3.27, 26.88], [-4.7, 2.45, 24.72], [-8.64, -1.68, 24.75], [-7.06, -2.49, 22.58], [-6.28, 3.28, 21.64], [-3.92, -4.15, 35.8], [-3.14, 1.63, 34.88], [-1.57, 0.8, 32.72], [-5.49, -3.32, 32.73], [-3.92, -4.15, 30.58], [-3.14, 1.62, 29.71], [-3.93, -4.15, 27.75], [-3.14, 1.62, 26.88], [-1.57, 0.8, 24.72], [-5.49, -3.33, 24.72], [-3.93, -4.16, 22.59], [-3.14, 1.61, 21.41], [-5.49, 0.8, 35.8], [-7.85, -0.02, 34.88], [-6.28, -0.85, 32.72], [-7.06, 1.63, 32.73], [-5.49, 0.8, 30.58], [-7.85, -0.03, 29.71], [-5.5, 0.8, 27.75], [-7.85, -0.03, 26.88], [-6.27, -0.85, 24.74], [-7.06, 1.63, 24.75], [-5.49, 0.81, 22.59], [-7.85, -0.02, 21.92], [-2.35, -0.85, 35.8], [-4.71, -1.67, 34.88], [-3.14, -2.5, 32.72], [-3.92, -0.02, 32.73], [-2.35, -0.85, 30.58], [-4.71, -1.67, 29.71], [-2.35, -0.85, 27.75], [-4.71, -1.67, 26.88], [-3.15, -2.5, 24.74], [-3.93, -0.02, 24.73], [-2.36, -0.86, 22.59], [-4.71, -1.67, 21.63]], "relaxed_positions_A": [[-6.28, -1.65, 7.4], [-4.71, -0.0, 8.1], [-6.28, -0.0, 9.04], [-4.71, -1.65, 9.94], [-3.14, -0.0, 10.84], [-4.71, -3.3, 11.8], [-3.14, -1.65, 12.53], [-4.71, 0.0, 14.36], [-6.28, -1.65, 15.1], [-4.71, -1.65, 16.06], [-6.28, -3.29, 16.94], [-4.71, -1.65, 17.91], [-3.13, -1.67, 18.78], [-4.79, -3.29, 19.61], [-6.28, 1.65, 7.4], [-7.85, -3.3, 8.1], [-0.0, -0.0, 9.04], [-4.71, 1.65, 9.94], [-6.28, -3.3, 10.84], [-4.71, 0.0, 11.8], [-3.14, 1.65, 12.53], [-7.85, -3.3, 14.36], [-6.29, 1.65, 15.1], [-4.72, 1.65, 16.05], [-6.28, -0.0, 16.96], [-4.72, 1.65, 17.88], [-6.28, -4.94, 18.68], [-4.64, -0.01, 19.61], [-3.14, -1.65, 7.4], [-1.57, -0.0, 8.1], [-3.14, -0.0, 9.04], [-1.57, -1.65, 9.94], [-0.0, -0.0, 10.84], [-1.57, -3.3, 11.8], [-6.28, 1.65, 12.53], [-1.57, 0.0, 14.36], [-3.14, -1.65, 15.1], [-1.57, -1.65, 16.06], [-3.14, -3.3, 16.96], [-1.57, -1.63, 17.91], [-6.29, 1.62, 18.79], [-7.85, 0.0, 19.58], [-3.14, 1.65, 7.4], [-4.71, -3.3, 8.1], [-6.28, -3.3, 9.04], [-4.71, -4.95, 9.94], [-3.14, -3.3, 10.84], [-1.57, 0.0, 11.8], [-3.14, -4.95, 12.53], [-4.71, -3.3, 14.36], [-3.14, 1.65, 15.1], [-4.71, -4.95, 16.05], [-3.15, -0.0, 16.94], [-4.7, -4.95, 17.88], [-3.13, -4.92, 18.79], [-1.57, 0.05, 19.6], [-3.14, -4.95, 7.4], [-7.85, -0.0, 8.1], [-3.14, -3.3, 9.04], [-7.86, -1.65, 9.94], [-6.28, -0.0, 10.84], [-7.85, -3.3, 11.8], [-6.28, -1.65, 12.53], [-7.85, 0.0, 14.36], [-3.14, -4.95, 15.1], [-7.85, -1.65, 16.06], [-9.42, -3.3, 16.96], [-7.85, -1.66, 17.9], [-6.3, -1.63, 18.78], [-7.86, -3.34, 19.6], [-7.06, -2.5, 35.92], [-6.28, 3.28, 35.0], [-4.71, 2.45, 32.84], [-8.63, -1.67, 32.85], [-7.06, -2.5, 30.7], [-6.28, 3.27, 29.83], [-7.06, -2.5, 27.87], [-6.28, 3.27, 27.0], [-4.71, 2.46, 24.8], [-8.64, -1.69, 24.84], [-7.08, -2.46, 22.68], [-6.28, 3.28, 21.69], [-3.92, -4.15, 35.92], [-3.14, 1.63, 35.0], [-1.57, 0.8, 32.84], [-5.49, -3.32, 32.85], [-3.92, -4.15, 30.7], [-3.14, 1.62, 29.83], [-3.92, -4.15, 27.87], [-3.14, 1.62, 27.0], [-1.57, 0.79, 24.8], [-5.49, -3.32, 24.82], [-3.91, -4.15, 22.68], [-3.14, 1.61, 21.5], [-5.49, 0.8, 35.92], [-7.85, -0.02, 35.0], [-6.28, -0.85, 32.84], [-7.06, 1.62, 32.85], [-5.49, 0.8, 30.7], [-7.85, -0.03, 29.83], [-5.49, 0.8, 27.87], [-7.85, -0.03, 27.0], [-6.26, -0.85, 24.83], [-7.06, 1.64, 24.84], [-5.51, 0.8, 22.68], [-7.85, -0.02, 21.96], [-2.35, -0.85, 35.92], [-4.71, -1.67, 35.0], [-3.14, -2.5, 32.84], [-3.92, -0.02, 32.85], [-2.35, -0.85, 30.7], [-4.71, -1.68, 29.83], [-2.35, -0.85, 27.87], [-4.71, -1.67, 27.0], [-3.16, -2.5, 24.83], [-3.93, -0.03, 24.82], [-2.34, -0.89, 22.68], [-4.71, -1.67, 21.68]], "largest_force_eV_per_A": 0.018}, "notes_on_the_results": {"warnings": ["ZrSiS has few states at its Fermi level, which its faces, strain or doping can therefore move, and it's calculated without spin–orbit coupling."]}, "run_times": ["structure search with the learned potential PET-MAD and D3 (118 atoms): 133 s on 16 vCPUs (AMD EPYC).", "r²SCAN+rVV10 relaxation of a slab in our DFT code, 3 runs (48 to 118 atoms): 30 to 158 s each on 16 vCPUs (AMD EPYC, Intel Xeon).", "r²SCAN+rVV10 single point of a slab in our DFT code (118 atoms): 204 s on 60 vCPUs (AMD EPYC).", "r²SCAN+rVV10 single point of a slab in our DFT code, 2 runs (48 to 70 atoms): 66 to 119 s each on 16 vCPUs (AMD EPYC, Intel Xeon)."]}